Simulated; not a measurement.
{"material": "Pt₃Sn(111) on CaWO₄(112) (scheelite structure)", "family": "metal films on oxides and halides", "design": {"metal": "Pt3Sn(111)", "substrate": "CaWO4(112)"}, "interface": "Pt₃Sn(111) on CaWO₄(112) (scheelite structure)", "metal_structure": "L1₂", "model": "A clean film on a clean face, at 0 K. It is strained to a common cell with at least six of its atoms to a layer, and never to a smaller one or a multiple of that, even where the two lattices match, so it usually meets the face at many different sites. The work of adhesion is the work to part them, or twice the metal's surface energy if that is less. The contact angle follows from it by the Young–Dupré equation.", "method": "r²SCAN+rVV10 with PAW at 450 eV, in the DFT code. The learned potential PET-MAD searched for the face's reconstruction and the film's placing, and DFT relaxed the lowest that it found, with the ceramic's lower half held and the film's outer layers rigid. There is no dipole correction. Each material's crystal and surface energy, and an insulator's band edges, were calculated once beforehand, and aren't among this design's timed runs.", "check_against_measurements": {"summary": "The work of adhesion was compared with published wetting, mostly read at second hand (Harding 1970, Ogino 1973, Li 1992, Gladkikh 2015, and others). Nearly all is of liquid drops, whose works were divided by 0.78, the median ratio of the liquids' measured tensions to the calculated surface energies. On 46 pairs, changes were 0.73 J/m² off, against 0.84 for predicting none, but changes of substrate alone were no better than predicting none, and Fe, Co and Ni on silica came out about 1 J/m² too low. So the least change is supported only for a change of metal. A single contact angle, fitted to all pairs, does better, at 0.60. Pairs that reacted in the laboratory were left out, though some are allowed here, such as Ti on MgO. The angle was not scored, and the height and the barrier are unchecked. Three pairs that were found later, on Y₂O₃ and BaTiO₃, were missed by 0.4 to 0.6 J/m², and leave those figures nearly as they are. Only 16 of the listed crystals were compared, so the rest are unchecked, as are films of Sb, Bi and compounds.", "properties": {"work of adhesion": {"bar": "missed, with an error in a change of 0.73 J/m² where at most 0.45 was allowed, and 73% of signs right where 80% were needed", "least_change_taken_as_resolved": "0.8 J/m²"}}, "failed": {"a work of adhesion's change between two substrates": "an error in a change of 0.68 J/m², against a bar of 0.45 and 0.60 for predicting no change"}}, "known_limit": "The work to part is the strained film's, while the metal's surface energy is the unstrained one. The contact angle, the cap on the work of adhesion and any interface energy therefore mix the two, and may be biased where the strain changes the film's area by over 5%, as it does in this cell. The size of that bias wasn't calculated.", "warnings": ["To fit the cell, the film is strained by over 7% in one direction, far more than a thick film would hold. The work to part is that strained film's, while the metal's surface energy, which sets the contact angle and caps the work of adhesion, is the unstrained one.", "There is no Hubbard U, and no spin unless the metal is a magnet, so electrons that pass to the oxide's cations are poorly described.", "The film is perfectly ordered, and none of its elements is let gather at a face. Its contact angle is only formal."], "work_of_adhesion_J_per_m2": 0.62, "work_to_part_J_per_m2": 0.62, "work_to_part_before_sides_relax_J_per_m2": 0.83, "work_to_part_by_PET_MAD_J_per_m2": 0.24, "given_back_as_sides_relax_J_per_m2": {"film": 0.1, "ceramic": 0.11}, "contact_angle_degrees": 130, "metal_surface_energy_J_per_m2": 1.71, "ceramic_surface_energy_mean_of_both_faces_J_per_m2": 0.85, "first_layer_above_highest_ceramic_atom_angstrom": 1.65, "first_layer_to_nearest_ceramic_atom": {"Pt–O": {"least_angstrom": 2.06, "mean_angstrom": 2.95, "film_atoms": 15, "film_atoms_near_the_least": 4, "near_means_within_angstrom": 0.35}, "Pt–Ca": {"least_angstrom": 3.34, "mean_angstrom": 3.96, "film_atoms": 15, "film_atoms_near_the_least": 4, "near_means_within_angstrom": 0.35}, "Pt–W": {"least_angstrom": 3.4, "mean_angstrom": 4.04, "film_atoms": 15, "film_atoms_near_the_least": 4, "near_means_within_angstrom": 0.35}, "Sn–O": {"least_angstrom": 2.52, "mean_angstrom": 2.96, "film_atoms": 5, "film_atoms_near_the_least": 3, "near_means_within_angstrom": 0.35}, "Sn–Ca": {"least_angstrom": 3.55, "mean_angstrom": 3.78, "film_atoms": 5, "film_atoms_near_the_least": 4, "near_means_within_angstrom": 0.35}, "Sn–W": {"least_angstrom": 3.53, "mean_angstrom": 4.06, "film_atoms": 5, "film_atoms_near_the_least": 2, "near_means_within_angstrom": 0.35}}, "in_the_top_angstrom_of_a_cell_of_the_bare_face": "2 O", "area_angstrom2": 149.0, "film_principal_strains": [0.0871, -0.0157], "angle_as_laid_between_film_shortest_in_plane_bond_and_face_shortest_repeat_degrees": 15.3, "k_mesh": [3, 2, 1], "electron_barrier_with_HSE06_edges_eV": 1.87, "ceramic_HSE06_gap_on_its_mesh_eV": 5.69, "barrier_range_over_the_middle_atoms_eV": 0.55, "barrier_definition": "The bulk's HSE06 conduction edge, lined up on the electrostatic potential at the slab's middle atoms, less the slab's r²SCAN+rVV10 Fermi level. The range is the span of those atoms' line-ups. That span is between single sites of a thin, relaxed slab, and isn't the mean's error. In 173 test designs the innermost atoms alone moved the mean by at most about 0.25 eV.", "bulk_HSE06_and_r2SCAN_edges_seconds_on_16_CPUs": 57, "crystals": ["CaWO₄ is indexed in I41/a, with a = 5.217 Å, c = 11.261 Å, as DFT relaxed it. It started from the Crystallography Open Database's entry 9009627, which PET-MAD relaxed first.", "Pt₃Sn is indexed in Pm-3m, with a = 4.010 Å, as DFT relaxed it. It started from the Crystallography Open Database's entry 1523555, which PET-MAD relaxed first."], "structure_relaxed_by_PET_MAD": {"cell_angstrom": [[-7.377, 6.731, 0.0], [-7.377, -13.463, 0.0], [0.0, 0.0, 29.172]], "elements": ["O", "O", "O", "O", "O", "O", "O", "O", "O", "O", "O", "O", "Ca", "Ca", "Ca", "W", "W", "W", "Ca", "Ca", "Ca", "W", "W", "W", "O", "O", "O", "O", "O", "O", "O", "O", "O", "O", "O", "O", "O", "O", "O", "O", "O", "O", "O", "O", "O", "O", "O", "O", "Ca", "Ca", "Ca", "Ca", "Ca", "Ca", "W", "W", "W", "W", "W", "W", "O", "O", "O", "O", "O", "O", "O", "O", "O", "O", "O", "O", "O", "O", "O", "O", "O", "O", "O", "O", "O", "O", "O", "O", "Ca", "Ca", "Ca", "Ca", "Ca", "Ca", "W", "W", "W", "W", "W", "W", "O", "O", "O", "O", "O", "O", "O", "O", "O", "O", "O", "O", "Pt", "Pt", "Pt", "Pt", "Pt", "Pt", "Pt", "Pt", "Pt", "Pt", "Pt", "Pt", "Pt", "Pt", "Pt", "Sn", "Sn", "Sn", "Sn", "Sn", "Pt", "Pt", "Pt", "Pt", "Pt", "Pt", "Pt", "Pt", "Pt", "Pt", "Pt", "Pt", "Pt", "Pt", "Pt", "Sn", "Sn", "Sn", "Sn", "Sn", "Pt", "Pt", "Pt", "Pt", "Pt", "Pt", "Pt", "Pt", "Pt", "Pt", "Pt", "Pt", "Pt", "Pt", "Pt", "Sn", "Sn", "Sn", "Sn", "Sn", "Pt", "Pt", "Pt", "Pt", "Pt", "Pt", "Pt", "Pt", "Pt", "Pt", "Pt", "Pt", "Pt", "Pt", "Pt", "Sn", "Sn", "Sn", "Sn", "Sn"], "positions_angstrom": [[-9.117, -0.855, 5.5], [-9.117, -7.587, 5.5], [-1.74, -0.855, 5.5], [-8.802, -4.587, 6.403], [-8.802, -11.318, 6.403], [-8.802, 2.145, 6.403], [-7.004, -9.097, 6.609], [-7.004, 4.365, 6.609], [-7.004, -2.366, 6.609], [-13.227, -4.973, 6.784], [-5.85, 1.758, 6.784], [-5.85, -4.973, 6.784], [-10.98, -4.145, 7.294], [-3.603, 2.586, 7.294], [-3.603, -4.145, 7.294], [-7.329, -4.004, 7.193], [-7.329, -10.735, 7.193], [-7.329, 2.727, 7.193], [-5.668, -7.294, 7.32], [-13.045, -7.294, 7.32], [-5.668, -0.562, 7.32], [-9.269, -0.667, 7.193], [-9.269, -7.398, 7.193], [-1.892, -0.667, 7.193], [-10.798, -6.436, 7.413], [-3.421, 0.295, 7.413], [-10.798, 0.295, 7.413], [-9.688, -2.28, 7.883], [-9.688, -9.012, 7.883], [-2.31, -2.28, 7.883], [-7.765, 0.026, 7.971], [-7.765, -6.705, 7.971], [-0.388, 0.026, 7.971], [-5.164, -9.42, 8.538], [-5.164, 4.043, 8.538], [-5.164, -2.688, 8.538], [-7.637, -4.003, 8.974], [-7.637, -10.734, 8.974], [-7.637, 2.728, 8.974], [-12.547, -6.694, 9.501], [-5.17, 0.037, 9.501], [-5.17, -6.694, 9.501], [-10.751, -4.445, 9.596], [-3.374, 2.286, 9.596], [-3.374, -4.445, 9.596], [-9.6, -0.321, 10.017], [-9.6, -7.052, 10.017], [-2.223, -0.321, 10.017], [-9.222, -2.698, 10.288], [-9.222, -9.43, 10.288], [-1.844, -2.698, 10.288], [-7.377, -6.064, 10.288], [-7.377, -12.795, 10.288], [-7.377, 0.667, 10.288], [-5.533, -9.43, 10.288], [-5.533, 4.033, 10.288], [-5.533, -2.698, 10.288], [-11.066, -6.064, 10.288], [-3.689, 0.667, 10.288], [-3.689, -6.064, 10.288], [-6.977, -8.427, 10.644], [-6.977, 5.038, 10.664], [-6.977, -1.695, 10.627], [-13.229, -4.279, 11.046], [-5.853, 2.439, 11.027], [-5.851, -4.282, 11.055], [-11.436, -2.081, 11.1], [-11.446, -8.815, 11.104], [-4.084, -2.075, 11.129], [-8.881, -4.71, 11.696], [-8.928, -11.462, 11.59], [-8.922, 1.983, 11.605], [-11.424, -6.066, 12.035], [-4.052, 0.66, 12.039], [-4.041, -6.078, 12.045], [-8.799, -2.089, 12.628], [-8.841, -8.718, 12.62], [-1.496, -1.998, 12.524], [-14.272, -6.45, 12.672], [-6.906, 0.245, 12.782], [-6.887, -6.444, 12.676], [-5.814, -9.037, 13.274], [-5.818, 4.402, 13.212], [-5.841, -2.321, 13.341], [-12.967, -4.621, 13.495], [-5.568, 2.082, 13.409], [-5.567, -4.638, 13.469], [-10.944, -1.43, 13.263], [-10.99, -8.182, 13.367], [-3.579, -1.443, 13.356], [-9.255, -4.694, 13.446], [-9.305, -11.461, 13.345], [-9.249, 1.982, 13.371], [-7.357, -1.357, 13.436], [-7.319, -8.047, 13.337], [-7.336, 5.374, 13.236], [-10.736, -3.726, 13.745], [-3.398, 2.979, 13.679], [-3.347, -3.782, 13.734], [-9.662, -6.328, 13.993], [-2.254, 0.386, 13.957], [-9.522, 0.328, 13.944], [-7.8, -4.185, 14.382], [-7.853, -10.867, 14.199], [-7.786, 2.638, 14.134], [-7.55, -7.743, 15.037], [-7.653, 5.569, 14.932], [-7.67, -1.259, 15.153], [-18.442, -4.231, 16.827], [-20.136, -19.069, 16.846], [-16.167, -15.065, 16.933], [-17.057, -9.637, 16.976], [-21.537, -13.566, 16.972], [-13.167, -12.809, 16.804], [-14.961, -7.392, 16.957], [-18.244, -16.961, 17.019], [-19.197, -11.538, 16.856], [-24.032, -15.523, 17.084], [-17.892, -6.959, 16.94], [-12.15, -8.367, 16.891], [-22.979, -11.141, 16.736], [-16.332, -12.315, 17.07], [-20.983, -16.428, 17.014], [-14.244, -10.32, 16.829], [-15.705, -4.74, 16.798], [-18.83, -14.25, 16.796], [-19.856, -8.883, 16.813], [-17.523, -19.725, 16.667], [-13.722, -8.656, 19.152], [-22.625, -16.726, 19.173], [-18.155, -12.766, 19.128], [-19.675, -7.36, 19.128], [-16.642, -18.102, 19.144], [-15.816, -10.685, 19.196], [-17.35, -5.306, 19.16], [-20.293, -14.748, 19.165], [-14.407, -16.175, 18.888], [-18.783, -20.135, 19.137], [-12.921, -11.345, 19.135], [-14.443, -5.959, 19.148], [-17.401, -15.414, 19.192], [-18.846, -10.039, 19.171], [-23.24, -13.99, 19.172], [-16.636, -8.007, 19.115], [-10.849, -9.389, 19.129], [-21.004, -12.003, 18.988], [-15.052, -13.477, 19.052], [-19.689, -17.496, 19.162], [-14.594, -11.774, 21.357], [-16.069, -6.389, 21.357], [-19.02, -15.813, 21.357], [-20.496, -10.428, 21.357], [-17.545, -21.198, 21.357], [-12.381, -9.755, 21.357], [-21.233, -17.832, 21.357], [-16.807, -13.794, 21.357], [-18.282, -8.408, 21.357], [-22.709, -12.447, 21.357], [-15.332, -9.082, 21.357], [-16.807, -3.696, 21.357], [-19.758, -13.12, 21.357], [-13.856, -14.467, 21.357], [-18.282, -18.505, 21.357], [-19.02, -5.716, 21.357], [-13.118, -7.062, 21.357], [-16.069, -16.486, 21.357], [-17.545, -11.101, 21.357], [-21.971, -15.14, 21.357], [-18.528, -4.145, 23.672], [-20.004, -18.954, 23.672], [-15.578, -14.915, 23.672], [-17.053, -9.53, 23.672], [-21.479, -13.569, 23.672], [-13.364, -12.896, 23.672], [-14.84, -7.511, 23.672], [-17.791, -16.935, 23.672], [-19.266, -11.55, 23.672], [-23.692, -15.588, 23.672], [-17.791, -6.838, 23.672], [-11.889, -8.184, 23.672], [-22.217, -10.877, 23.672], [-16.315, -12.223, 23.672], [-20.742, -16.262, 23.672], [-14.102, -10.204, 23.672], [-15.577, -4.818, 23.672], [-18.528, -14.242, 23.672], [-20.004, -8.857, 23.672], [-17.053, -19.627, 23.672]]}, "structure_relaxed_by_DFT": {"cell_angstrom": [[-7.377, 6.731, 0.0], [-7.377, -13.463, 0.0], [0.0, 0.0, 29.172]], "elements": ["O", "O", "O", "O", "O", "O", "O", "O", "O", "O", "O", "O", "Ca", "Ca", "Ca", "W", "W", "W", "Ca", "Ca", "Ca", "W", "W", "W", "O", "O", "O", "O", "O", "O", "O", "O", "O", "O", "O", "O", "O", "O", "O", "O", "O", "O", "O", "O", "O", "O", "O", "O", "Ca", "Ca", "Ca", "Ca", "Ca", "Ca", "W", "W", "W", "W", "W", "W", "O", "O", "O", "O", "O", "O", "O", "O", "O", "O", "O", "O", "O", "O", "O", "O", "O", "O", "O", "O", "O", "O", "O", "O", "Ca", "Ca", "Ca", "Ca", "Ca", "Ca", "W", "W", "W", "W", "W", "W", "O", "O", "O", "O", "O", "O", "O", "O", "O", "O", "O", "O", "Pt", "Pt", "Pt", "Pt", "Pt", "Pt", "Pt", "Pt", "Pt", "Pt", "Pt", "Pt", "Pt", "Pt", "Pt", "Sn", "Sn", "Sn", "Sn", "Sn", "Pt", "Pt", "Pt", "Pt", "Pt", "Pt", "Pt", "Pt", "Pt", "Pt", "Pt", "Pt", "Pt", "Pt", "Pt", "Sn", "Sn", "Sn", "Sn", "Sn", "Pt", "Pt", "Pt", "Pt", "Pt", "Pt", "Pt", "Pt", "Pt", "Pt", "Pt", "Pt", "Pt", "Pt", "Pt", "Sn", "Sn", "Sn", "Sn", "Sn", "Pt", "Pt", "Pt", "Pt", "Pt", "Pt", "Pt", "Pt", "Pt", "Pt", "Pt", "Pt", "Pt", "Pt", "Pt", "Sn", "Sn", "Sn", "Sn", "Sn"], "positions_angstrom": [[-9.117, -0.855, 5.5], [-9.117, -7.587, 5.5], [-1.74, -0.855, 5.5], [-8.802, -4.587, 6.403], [-8.802, -11.318, 6.403], [-8.802, 2.145, 6.403], [-7.004, -9.097, 6.609], [-7.004, 4.365, 6.609], [-7.004, -2.366, 6.609], [-13.227, -4.973, 6.784], [-5.85, 1.758, 6.784], [-5.85, -4.973, 6.784], [-10.98, -4.145, 7.294], [-3.603, 2.586, 7.294], [-3.603, -4.145, 7.294], [-7.329, -4.004, 7.193], [-7.329, -10.735, 7.193], [-7.329, 2.727, 7.193], [-5.668, -7.294, 7.32], [-13.045, -7.294, 7.32], [-5.668, -0.562, 7.32], [-9.269, -0.667, 7.193], [-9.269, -7.398, 7.193], [-1.892, -0.667, 7.193], [-10.798, -6.436, 7.413], [-3.421, 0.295, 7.413], [-10.798, 0.295, 7.413], [-9.688, -2.28, 7.883], [-9.688, -9.012, 7.883], [-2.31, -2.28, 7.883], [-7.765, 0.026, 7.971], [-7.765, -6.705, 7.971], [-0.388, 0.026, 7.971], [-5.164, -9.42, 8.538], [-5.164, 4.043, 8.538], [-5.164, -2.688, 8.538], [-7.637, -4.003, 8.974], [-7.637, -10.734, 8.974], [-7.637, 2.728, 8.974], [-12.547, -6.694, 9.501], [-5.17, 0.037, 9.501], [-5.17, -6.694, 9.501], [-10.751, -4.445, 9.596], [-3.374, 2.286, 9.596], [-3.374, -4.445, 9.596], [-9.6, -0.321, 10.017], [-9.6, -7.052, 10.017], [-2.223, -0.321, 10.017], [-9.222, -2.698, 10.288], [-9.222, -9.43, 10.288], [-1.844, -2.698, 10.288], [-7.377, -6.064, 10.288], [-7.377, -12.795, 10.288], [-7.377, 0.667, 10.288], [-5.533, -9.43, 10.288], [-5.533, 4.033, 10.288], [-5.533, -2.698, 10.288], [-11.066, -6.064, 10.288], [-3.689, 0.667, 10.288], [-3.689, -6.064, 10.288], [-6.991, -8.432, 10.624], [-6.994, 5.035, 10.648], [-6.99, -1.703, 10.601], [-13.206, -4.302, 11.004], [-5.831, 2.417, 10.986], [-5.83, -4.302, 11.02], [-11.432, -2.059, 11.074], [-11.443, -8.795, 11.077], [-4.079, -2.049, 11.098], [-8.896, -4.732, 11.625], [-8.927, -11.48, 11.541], [-8.942, 1.963, 11.55], [-11.403, -6.06, 12.04], [-4.037, 0.668, 12.04], [-4.034, -6.077, 12.046], [-8.823, -2.072, 12.598], [-8.875, -8.755, 12.588], [-1.525, -2.032, 12.468], [-14.3, -6.461, 12.624], [-6.912, 0.252, 12.696], [-6.924, -6.45, 12.655], [-5.825, -9.073, 13.16], [-5.819, 4.376, 13.096], [-5.853, -2.325, 13.228], [-12.966, -4.645, 13.482], [-5.577, 2.068, 13.387], [-5.577, -4.645, 13.448], [-10.962, -1.438, 13.278], [-11.0, -8.204, 13.428], [-3.586, -1.456, 13.33], [-9.264, -4.714, 13.381], [-9.323, -11.501, 13.294], [-9.255, 1.977, 13.321], [-7.358, -1.345, 13.376], [-7.334, -8.084, 13.276], [-7.346, 5.338, 13.149], [-10.734, -3.734, 13.673], [-3.412, 2.94, 13.623], [-3.354, -3.79, 13.678], [-9.635, -6.336, 14.003], [-2.24, 0.339, 13.908], [-9.491, 0.322, 13.915], [-7.813, -4.149, 14.292], [-7.887, -10.913, 14.195], [-7.791, 2.652, 14.072], [-7.532, -7.847, 14.981], [-7.651, 5.497, 14.844], [-7.56, -1.198, 15.107], [-18.348, -4.217, 16.687], [-20.089, -19.05, 16.676], [-16.172, -15.052, 16.805], [-17.034, -9.643, 16.89], [-21.509, -13.413, 16.896], [-13.02, -12.739, 16.63], [-14.893, -7.341, 16.8], [-18.204, -16.981, 16.817], [-19.193, -11.562, 16.693], [-24.011, -15.556, 16.899], [-17.795, -6.96, 16.849], [-12.093, -8.39, 16.717], [-22.955, -11.062, 16.591], [-16.363, -12.316, 16.965], [-20.882, -16.404, 16.903], [-14.166, -10.303, 16.713], [-15.594, -4.702, 16.643], [-18.851, -14.258, 16.735], [-19.758, -8.885, 16.636], [-17.459, -19.737, 16.634], [-13.711, -8.667, 18.985], [-22.598, -16.702, 19.017], [-18.157, -12.754, 19.005], [-19.681, -7.35, 18.978], [-16.579, -18.042, 19.008], [-15.802, -10.711, 19.049], [-17.383, -5.305, 19.031], [-20.372, -14.738, 19.044], [-14.284, -16.135, 18.553], [-18.873, -20.156, 19.02], [-12.895, -11.352, 19.006], [-14.422, -5.942, 19.004], [-17.422, -15.408, 19.044], [-18.847, -10.046, 19.036], [-23.284, -13.96, 18.968], [-16.553, -7.988, 19.003], [-10.793, -9.366, 18.987], [-21.006, -11.963, 18.95], [-15.039, -13.487, 18.93], [-19.616, -17.478, 19.024], [-14.595, -11.774, 21.209], [-16.07, -6.389, 21.209], [-19.021, -15.813, 21.209], [-20.497, -10.428, 21.209], [-17.546, -21.198, 21.209], [-12.382, -9.755, 21.21], [-21.234, -17.832, 21.21], [-16.808, -13.794, 21.21], [-18.283, -8.408, 21.21], [-22.71, -12.447, 21.21], [-15.332, -9.082, 21.21], [-16.808, -3.696, 21.21], [-19.759, -13.12, 21.21], [-13.857, -14.467, 21.21], [-18.283, -18.505, 21.21], [-19.021, -5.716, 21.21], [-13.119, -7.062, 21.21], [-16.07, -16.486, 21.21], [-17.546, -11.101, 21.21], [-21.972, -15.14, 21.21], [-18.529, -4.145, 23.524], [-20.005, -18.954, 23.524], [-15.578, -14.915, 23.524], [-17.054, -9.53, 23.524], [-21.48, -13.569, 23.524], [-13.365, -12.896, 23.524], [-14.841, -7.511, 23.524], [-17.792, -16.935, 23.524], [-19.267, -11.55, 23.524], [-23.693, -15.588, 23.524], [-17.792, -6.838, 23.524], [-11.89, -8.184, 23.524], [-22.218, -10.877, 23.524], [-16.316, -12.223, 23.524], [-20.742, -16.262, 23.524], [-14.103, -10.204, 23.524], [-15.578, -4.818, 23.524], [-18.529, -14.242, 23.524], [-20.005, -8.857, 23.524], [-17.054, -19.627, 23.524]]}, "run_times": ["search of a film's placings with PET-MAD (188 atoms): 407 s on 16 vCPUs (AMD EPYC).", "r²SCAN+rVV10 relaxation of a slab, 5 runs (80 to 188 atoms): 116 to 2,026 s each on 16 vCPUs (AMD EPYC, Intel Xeon).", "r²SCAN+rVV10 levels of a slab (188 atoms): 255 s on 16 vCPUs (Intel Xeon)."]}